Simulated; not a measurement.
{"formula": "MgCd3Te4", "space_group": "I-42m", "property": "vacancy", "of": {"defect": "Te vacancy", "charge": 0}, "method": {"name": "r²SCAN+rVV10 supercell, relaxed in a fixed cell", "program": "dft", "known_error": "In 25 pure metals the vacancy's energy was 0.3 eV from the measured one on average and up to 1.1 eV off, and five vacancies other than O's in compounds with a gap were 0.2 to 1.1 eV too low; no alloy or metallic compound was checked, and of magnetic compounds only two oxides, whose O vacancies were 0.3 and 0.9 eV too high."}, "notes": ["It is in a supercell of 64 atoms that repeats every 13.0 Å.", "In the compound the chemical potential of Te is at most its element's, and wherever it is lower, the vacancy costs less by as much.", "Only the neutral defect was calculated, though in a crystal with a gap a charged one may cost less.", "The values leave out spin–orbit coupling.", "The remaining notes are on the crystal's structure and ground state.", "The gap in r²SCAN+rVV10 is typically 20 to 30% too narrow, by our tests.", "With spin–orbit coupling a gap in r²SCAN+rVV10 is usually too narrow, so it needn't be nearer the real one than the gap without."], "caution": "Some of these results are doubtful; see the notes after them.", "values": {"formation_energy_with_its_atom_put_in_its_element_eV": 3.03, "the_same_with_no_atom_moved_eV": 3.95, "element_as": "trigonal Te (space group P3_121)", "change_of_net_moment_muB": 0.0}, "structure": {"cell": {"a": 6.497, "c": 12.993}, "sites": [["Mg", "2a", 0, 0, 0], ["Cd", "2b", 0, 0, 0.5], ["Cd", "4d", 0, 0.5, 0.25], ["Te", "8i", 0.2472, 0.2472, 0.1237]], "relaxed_in": "r²SCAN+rVV10", "starting_structure": "a calculated one from the Alexandria database"}, "ground_state": {"method": "r²SCAN+rVV10", "program": "dft", "energy_above_hull_meV_per_atom": 2, "magnetic_order": "none"}, "notes_on_the_results": {"notes": ["The energy with no atom moved is rough, since it adds the gain by relaxing as found on the relaxation's coarser k-points.", "Relaxing moves the nearest atoms: 1 Mg by 0.59 Å outwards; 3 Cd by 0.77 Å inwards on average. The distances that shorten by 0.4 Å or more, to under 3.6 Å, are 3 Cd–Cd from 4.59 to 3.18 Å.", "The crystal's gap in r²SCAN+rVV10 is 1.64 eV, and the vacancy leaves no level deep in it, and no free electrons or holes. Its filled levels lie in the valence band or near it, so any electrons that it frees lie that low, which doesn't rule out a deep donor.", "The final run's finer k-points raised the vacancy's energy by 0.12 eV, which is included. A learned potential (PET-OMat) gave DFT its first guess. It also pushed the atoms around this vacancy to look for other minima, and the lowest that it reached in that way led DFT to the same energy as another starting structure. From the undistorted crystal, DFT reached the same energy."]}, "run_times": {"this_property": ["The learned potential PET-OMat, relaxations of a supercell with a vacancy (63 atoms, 1 defect position): 48 s on 16 vCPUs (AMD EPYC).", "r²SCAN+rVV10 relaxation in a fixed cell, 4 runs (4 k-points): from 44 s (63 atoms, 5 steps) to 96 s (63 atoms, 12 steps) on 16 vCPUs (AMD EPYC), summing to 4.0 min.", "r²SCAN+rVV10 single point, 8 runs (63 atoms): from 28 s (4 k-points) to 61 s (4 k-points, spin-polarised) on 16 vCPUs (AMD EPYC), summing to 7.0 min.", "r²SCAN+rVV10 single point, 2 runs (8 atoms): 8 s (32 k-points) and 13 s (128 k-points) on 4 vCPUs (AMD EPYC).", "Together these used 3.2 vCPU-hours.", "Its runs, timed or not, include those on the perfect crystal, but not any shared ones behind its element's energy."]}}